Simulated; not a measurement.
{"formula": "CaAl2S4", "space_group": "Pnma", "property": "band gap under pressure", "method": {"name": "r²SCAN, from cells of slightly less and more volume with the shape and atoms relaxed, at 0 K", "program": "dft", "known_error": "In our tests of r²SCAN on nine mostly stiff crystals without moments, the gap's dE/d ln V was on average 1.0 eV from the measured one and its dE/dP 7 meV per GPa, though a soft crystal's error per GPa can be many times that."}, "notes": ["The remaining notes are on the crystal's structure and ground state.", "The gap in r²SCAN is typically 20 to 30% too narrow, by our tests."], "caution": "Some of these results are doubtful; see the notes after them.", "values": {"gap_slope_with_pressure_meV_per_GPa": null, "gap_slope_with_log_volume_eV": null, "least_direct_gap_slope_with_log_volume_eV": null, "hydrostatic_bulk_modulus_GPa": 60.8}, "structure": {"cell": {"a": 13.52, "b": 7.402, "c": 6.031}, "sites": [["Ca", "4c", 0.2368, 0.25, 0.4981], ["Al", "4a", 0, 0, 0], ["Al", "4c", 0.4261, 0.25, 0.0925], ["S", "4c", 0.0702, 0.25, 0.2132], ["S", "4c", 0.4217, 0.25, 0.7218], ["S", "8d", 0.142, 0.508, 0.7565]], "relaxed_in": "r²SCAN", "starting_structure": "a guess, made by putting other elements into another crystal's structure, and relaxing or resizing it with learned potentials"}, "ground_state": {"method": "r²SCAN", "program": "dft", "energy_above_hull_meV_per_atom": 29, "band_gap_eV": 3.36, "magnetic_order": "none"}, "notes_on_the_results": {"notes": ["With 2% less and more volume (steps of 0.02 in ln V), and the shape and atoms relaxed, the pressure changes by +1.27 and −1.16 GPa, which is a bulk modulus of 60.8 GPa. Each 1% of volume changes a by 0.38%, b by 0.40% and c by 0.21%.", "The r²SCAN gap changes by −26 meV when squeezed and by −25 meV when stretched. Those make no single slope. The squeezed side alone gives a dE/d ln V of 1.28 eV and the stretched side −1.24, and neither counts as a result.", "The least direct gap changes by −26 meV when squeezed and by −25 meV when stretched. Those make no single slope. The squeezed side alone gives a dE/d ln V of 1.28 eV and the stretched side −1.24, and neither counts as a result.", "The remaining notes are on the crystal's structure and ground state.", "The crystal lies 29 meV per atom above another structure of this formula, one from the Materials Project in space group Fddd."]}, "run_times": {"this_property": ["r²SCAN relaxation in a fixed cell, 6 runs (28 atoms, 64 k-points): from 9 s (1 step) to 26 s (5 steps) on 16 vCPUs (AMD EPYC), summing to 1.7 min.", "r²SCAN single point with band energies, 3 runs (28 atoms, 18 k-points, bands at 33 k-points): 11 to 12 s each on 16 vCPUs (AMD EPYC), summing to 34 s.", "Together these used 36 vCPU-minutes."]}}